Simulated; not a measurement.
{"formula": "LiBa2Pd4Bi3", "space_group": "P-4m2", "property": "electric field gradients and quadrupole couplings", "method": {"name": "r²SCAN+rVV10", "program": "our DFT code", "known_error": "In our tests on 74 crystals, 83 quadrupole couplings of various elements lay typically 10% from the measured ones, and within 25% four times in five, though small ones can be far off."}, "notes": ["The gradients are for atoms at rest. Vzz is the tensor's principal value of largest size. A coupling is the size of eQVzz/h, for the isotope's tabulated quadrupole moment Q (Stone, IAEA, INDC(NDS)-0833, 2021, and for Bi arXiv:2503.19488). A site's number counts its element's sites in the structure's order. The gradients are calculated with harder PAW data than usual, which can change the gradients at elements other than Bi by about a tenth.", "Spin–orbit coupling is left out, which can move the gradients at and beside Bi. In our tests it moved some heavy elements' by next to nothing, and Bi's in Bi₂Se₃ by over half."], "caution": "Some of these results are doubtful; see the notes after them.", "values": {"sites": {"Li": {"Vzz_1e21_V_per_m2": 0.12, "asymmetry": 0.0, "isotope": "7Li", "quadrupole_coupling_size_MHz": 0.114, "highest_NQR_line_MHz": 0.057}, "Ba": {"Vzz_1e21_V_per_m2": 2.97, "asymmetry": 0.9, "isotope": "137Ba", "quadrupole_coupling_size_MHz": 16.9, "highest_NQR_line_MHz": 9.54}, "Pd1": {"Vzz_1e21_V_per_m2": 2.56, "asymmetry": 0.0, "isotope": "105Pd", "quadrupole_coupling_size_MHz": 40.8, "highest_NQR_line_MHz": 12.3}, "Pd2": {"Vzz_1e21_V_per_m2": 1.9, "asymmetry": 0.0, "isotope": "105Pd", "quadrupole_coupling_size_MHz": 30.3, "highest_NQR_line_MHz": 9.09}, "Pd3": {"Vzz_1e21_V_per_m2": 12.3, "asymmetry": 0.41, "isotope": "105Pd", "quadrupole_coupling_size_MHz": 197, "highest_NQR_line_MHz": 57.3}, "Bi1": {"Vzz_1e21_V_per_m2": -0.29, "asymmetry": 0.0, "Vzz_axis": "along c", "isotope": "209Bi", "quadrupole_coupling_size_MHz": 2.91, "highest_NQR_line_MHz": 0.485}, "Bi2": {"Vzz_1e21_V_per_m2": 8.59, "asymmetry": 0.64, "Vzz_axis": "along c (towards a neighbouring Pd)", "isotope": "209Bi", "quadrupole_coupling_size_MHz": 87.7, "highest_NQR_line_MHz": 14.1}}}, "structure": {"cell": {"a": 4.766, "c": 10.943}, "sites": [["Li", "1a", 0, 0, 0], ["Ba", "2g", 0, 0.5, 0.2524], ["Pd", "1c", 0.5, 0.5, 0.5], ["Pd", "1d", 0, 0, 0.5], ["Pd", "2g", 0, 0.5, 0.8777], ["Bi", "1b", 0.5, 0.5, 0], ["Bi", "2g", 0, 0.5, 0.6273]], "relaxed_in": "r²SCAN+rVV10", "starting_structure": "a calculated one from the Alexandria database"}, "ground_state": {"method": "r²SCAN+rVV10", "program": "our DFT code", "energy_above_hull_meV_per_atom": 11, "magnetic_order": "none"}, "notes_on_the_results": {"notes": ["At Bi1, a coarser mesh of k-points changes the gradient by 6%.", "By Löwdin's projections, Bi1's p orbital along the axis of Vzz holds 1.19 electrons, and the two across it 1.25 each on average; Bi2's p orbital along the axis of Vzz holds 1.12 electrons, and the two across it 1.16 each on average. These counts move charge from anions to cations, so they compare only between sites with like neighbours, and to about 0.03 electron. In our tests an imbalance of under 0.2 electron followed the gradient poorly.", "The gradient at Pd1, Pd2 and Pd3 is what is left of large parts that cancel. In our repeats of gradients over 0.3 × 10²¹ V/m² that passed our other checks, our DFT code's and VASP's sizes differed by over a quarter at 3 of 36 sites of Pd and 12 of 55 of Pt.", "At Li, Ba, Pd1, Pd2 and Pd3, a coarser mesh of k-points may change the gradient by up to a quarter, or by 0.04 × 10²¹ V/m² where it is small.", "Where the asymmetry is near 1, Vzz's sign and axis say little."]}, "run_times": {"this_property": ["Our DFT code, r²SCAN+rVV10 single point with electric field gradients, 2 runs (10 atoms, 800 eV cutoff): 91 s (768 k-points) and 1.8 min (1,620 k-points) on 16 vCPUs (Intel Xeon).", "Our DFT code, r²SCAN+rVV10 single point (10 atoms, 384 k-points): 67 s on 4 vCPUs (Intel Xeon).", "Together these used 57 vCPU-minutes."]}}